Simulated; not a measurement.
{"formula": "Ti2Mn3Si", "space_group": "P6_3/mmc", "property": "magnetocrystalline anisotropy and orbital moments", "method": {"name": "r²SCAN with spin–orbit coupling, in the projected form, by second variation, summed by tetrahedra, without the spins' canting", "program": "dft", "known_error": "On 20 ferromagnetic metals in our tests, given their measured structures and orders, it had the measured easy direction for 16 and the anisotropy constant within a factor of two for 10, but another order can reverse its sign. r²SCAN has no unique form for spins that can tilt. On 60 random magnets with small cells, in the DFT code but with smearing, older PAW data and coarser k-meshes, the spin–orbit part in its multicollinear form, which we trust less, differed from the projected form's by a median of 21%, and had the other sign for 6."}, "notes": ["The anisotropy is for 0 K, and includes the dipolar energy. We haven't tested the orbital moments against measurements.", "The remaining notes are on the crystal's structure and ground state.", "r²SCAN can give a metal moments that are too large, or that the real one lacks, and can choose the wrong order."], "caution": "The crystal's structure or ground state is in some doubt; see the notes after the results.", "structure": {"cell": {"a": 4.847, "c": 7.959}, "sites": [["Ti", "4f", "1/3", "2/3", 0.062], ["Mn", "6h", 0.8288, 0.6576, 0.25], ["Si", "2a", 0, 0, 0]], "relaxed_in": "r²SCAN", "starting_structure": "a calculated one, made by putting other elements into a structure from the Materials Project or the Crystallography Open Database and relaxing it with the learned potential PET-OMat"}, "values": {"anisotropy_constant_MJ_per_m3": 0.042, "anisotropy_energy_meV_per_magnetic_atom": 0.007, "easy_axis": "c", "hard_axis": "[210]", "direction_is_clear_of_the_k_point_error": true, "spin_magnetisation_T": 0.17, "orbital_moments_μB": {"spins along c": {"Ti": -0.008, "Mn": 0.009}, "spins along b": {"Ti": -0.011, "Mn": 0.009}}}, "ground_state": {"method": "r²SCAN", "program": "dft", "energy_above_hull_meV_per_atom": null, "magnetic_order": "ferrimagnetic", "kind_of_order_is_decided_in_this_method": false}, "notes_on_the_results": {"notes": ["In the calculated order, spins are opposed in 2/3 of the Mn–Mn pairs at 2.36 Å and in 2/3 at 2.49 Å. The real crystal's pattern can be another.", "Spin–orbit coupling is added to the collinear state by second variation. In r²SCAN the spin moments within atomic spheres are Ti −0.55; Mn 2.36 and −2.18 μB. The magnetic atoms are taken to be those of Mn.", "The easiest direction is c. Spins along b cost 0.0070 meV per magnetic atom more, and along [210], the hardest, 0.0118. The barrier between the first two is K = 0.042 MJ/m³, to within about 0.015 from the k-points and how they are summed. The order has less symmetry than the crystal, and these directions are for one of its domains.", "In meV per magnetic atom, the energy along b less that along c is made of +0.0353 from spin–orbit coupling in second variation with smearing, −0.0052 from removing the smearing and −0.0231 from the dipolar fields between the atoms (without a sample's shape). Half the change in each element's spin–orbit energy is Ti −0.0030, Mn +0.0355, Si +0.0015. That splits what two elements cause together equally between them, and would add up to the first part if second order were exact.", "Orbital moments are means over a site's atoms, projected on orthogonalised (Löwdin) atomic orbitals, in second variation, and positive where parallel to the atom's spin.", "The anisotropy field 2|K|/M would be 0.63 T and the hardness 1.37, but no field, magnetic hardness or energy product is given as a value where μ₀M is under 0.2 T.", "The dipolar part is summed over the spin density of the run without spin–orbit coupling. It leaves out each atom's field on itself, taking an atom to be all the points that lie nearest to it. With touching spheres as the atoms, it would be −0.0217 meV per magnetic atom, in place of −0.0231.", "In its projected form, r²SCAN sees the spin density only along the direction that is being tested, so a tilt of the spins away from that direction has no exchange field. Symmetry lets the spins cant when they lie along some of these directions. The projected form leaves out the energy of that canting, which can exceed the whole anisotropy, and reverse its sign.", "The finest k-mesh has 2,048 points. The directions' energies are summed on it by tetrahedra, which have no smearing but converge more slowly with the k-mesh. The density, the spin and orbital moments and the elements' shares have a Gaussian smearing of 0.1 eV. The PAW data and the cutoff, of 528 eV, are the defaults of the DFT code.", "The remaining notes are on the crystal's structure and ground state.", "The magnetic order is undecided, since the runs disagree on how the lowest states rank.", "In its magnetic order, a distortion strains the crystal by up to 2.1% and shifts atoms by up to 0.03 Å, which is averaged out in the structure that is given.", "The energy above the hull isn't given."]}, "run_times": {"this_property": ["r²SCAN single point (12 atoms, 256 k-points, spin-polarised): 57 s on 4 vCPUs (Intel Xeon).", "NumPy and SciPy, dipolar sum over the spin density: 10 s on 4 vCPUs (Intel Xeon).", "r²SCAN single point with force-theorem magnetic anisotropy, continued from the converged state (12 atoms, 256 k-points, 2,048-point k-mesh for the non-self-consistent bands, spin-polarised): 8.8 min on 4 vCPUs (Intel Xeon).", "Together these used 40 vCPU-minutes."]}}